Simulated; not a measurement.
{"formula": "RbCuZrSe3", "space_group": "Cmcm", "property": "relaxed structure and ground state", "method": {"name": "RPBE", "program": "dft", "in_general": "The crystal is relaxed with density functional theory in a plane-wave PAW code, using RPBE, a GGA functional, with spin. DFT starts from a learned potential's guess (PET-MAD or PET-OMat) where that lies near the starting structure, and from the starting structure too where the guess goes far. A few collinear magnetic orders are tried wherever a moment survives, and the relaxation keeps the starting symmetry unless such an order lowers it. All this is at 0 K, for perfectly ordered crystals, without zero-point energy, spin–orbit coupling, a Hubbard U or long-range dispersion forces."}, "structure": {"cell": {"a": 3.979, "b": 16.066, "c": 10.371}, "sites": [["Rb", "4c", 0, 0.2519, 0.25], ["Cu", "4c", 0, 0.53, 0.25], ["Zr", "4a", 0, 0, 0], ["Se", "4c", 0, 0.9376, 0.25], ["Se", "8f", 0, 0.3867, 0.5528]], "relaxed_in": "RPBE", "starting_structure": "a calculated one from the Alexandria database", "before_relaxation": {"space_group": "Cmcm", "cell": {"a": 3.933, "b": 15.591, "c": 10.269}, "sites": [["Rb", "4c", 0, 0.2526, 0.25], ["Cu", "4c", 0, 0.5312, 0.25], ["Zr", "4a", 0, 0, 0], ["Se", "4c", 0, 0.9361, 0.25], ["Se", "8f", 0, 0.3829, 0.5531]]}}, "values": {"volume_Å3_per_atom": 27.62, "density_g_per_cm3": 4.78, "formation_energy_eV_per_atom": -1.08, "band_gap_eV": 0.35, "least_direct_gap_eV": 0.35, "magnetic_order": "none"}, "notes_on_the_results": {"notes": ["Relaxed RbCuZrSe₃: space group Cmcm, 12 atoms in the primitive cell, 27.62 Å³ per atom, 4.78 g/cm³", "Neighbours: Rb has 8 Se (2 at 3.59, 4 at 3.62 and 2 at 3.81 Å). Cu has 4 Se (2 at 2.44 and 2 at 2.48 Å) and 4 Zr at 3.30 Å [CuSe₄ tetrahedron, angles 107 to 114°]. Zr has 6 Se (4 at 2.75 and 2 at 2.78 Å) and 4 Cu at 3.30 Å [ZrSe₆ octahedron, angles 87 to 93°]. Se1 has 2 Cu at 2.48 Å (107° apart), 2 Zr at 2.78 Å and 2 Rb at 3.59 Å. Se2 has 1 Cu at 2.44 Å, 2 Zr at 2.75 Å and 3 Rb (2 at 3.62 and 1 at 3.81 Å). The shortest Rb–Rb distance is 3.98 Å, Cu–Cu 3.98 Å and Zr–Zr 3.98 Å.", "Formation energy: −1.080 eV per atom, from bcc Rb (space group Im-3m), fcc Cu (space group Fm-3m), hcp Zr (space group P6_3/mmc) and trigonal Se (space group P3_121).", "Magnetism: no moments survive from a start with parallel spins.", "Band gap (RPBE): 0.35 eV, direct, at Γ."]}, "run_times": {"this_calculation": ["The learned potential PET-MAD, first guess at the structure, which DFT may not use (12 atoms): 10 s on 4 vCPUs (Intel Xeon).", "RPBE single point, 5 runs (12 atoms): from 9 s (40 k-points, light settings) to 20 s (48 k-points, spin-polarised) on 4 vCPUs, summing to 68 s.", "RPBE relaxation (12 atoms, 81 k-points, 6 steps): 30 s on 4 vCPUs (Intel Xeon).", "RPBE single point with band energies (12 atoms, 81 k-points, bands at 99 k-points): 9 s on 16 vCPUs (AMD EPYC).", "RPBE single point with band energies (12 atoms, 81 k-points, bands at 4 k-points): 12 s on 4 vCPUs (Intel Xeon).", "Together these used 10 vCPU-minutes."]}}